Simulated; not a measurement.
{"formula": "CsNaSnF6", "space_group": "Pbcn", "property": "orbital make-up of the electronic states", "method": {"name": "r²SCAN, with Löwdin's projections of the states", "program": "our DFT code", "known_error": "In our tests on 61 crystals, our DFT code and VASP agreed within 0.05 eV on a centre and 1 point on a share nine times in ten, but another choice of orbitals often changes a share by 10 to 60% of itself, and typically moves a centre by 0.1 eV, or by 0.3 for an early metal's d and 0.7 for a metal's p."}, "notes": ["Our DFT code projects the states on free atoms' orbitals, made orthogonal by Löwdin's method, and our own script averages over energy, so counts and shares are approximate.", "A shell's centre is the mean energy of the middle 80% of its filled states, over all its element's atoms, and its marks are the means around their 10% and 90% points. Its count includes its share of the bonds, so a formally empty shell has one too.", "What a shell has below the lowest energy that is counted, as in the 2s bands of N, O and F, is left out, so its count can be short.", "Energies are from the valence-band top, and states are counted down to −12 eV, or −17 for Cs 5p and Sn 5s. A shell may have gaps between its marks, so its centre is a mean and needn't be a level. Weight in a distant band can pull a mark far out, and the centre too.", "The shares of the highest filled and the lowest empty state are means over any states that are degenerate with them. Those within 0.3 eV can differ, since a flatter band nearby can outweigh that state.", "The empty d shell of Cs isn't projected on, so the other atoms' shares take in part of that weight.", "These states are calculated without spin–orbit coupling, which would split Cs 5p and Sn 5p.", "The remaining notes are on the crystal's structure and ground state.", "The gap of a halide in r²SCAN is typically 25 to 35% too narrow, by our tests."], "caution": "Some of these results are doubtful; see the notes after them.", "values": {"filled_shells": {"Cs 5p": {"electrons_per_atom": 6.0, "centre_eV": -3.78, "lower_mark_eV": -4.1, "upper_mark_eV": -2.4}, "Sn 5s": {"electrons_per_atom": 0.5, "centre_eV": -4.89, "lower_mark_eV": -4.9, "upper_mark_eV": -4.6}, "Sn 5p": {"electrons_per_atom": 0.7, "centre_eV": -2.55, "lower_mark_eV": -3.0, "upper_mark_eV": -1.7}, "F 2p": {"electrons_per_atom": 5.7, "centre_eV": -0.99, "lower_mark_eV": -3.0, "upper_mark_eV": -0.2}}, "shares_within_0.3_eV_of_the_valence_band_top_percent": {"F 2p": 99, "the rest": 1}, "shares_within_0.3_eV_of_the_conduction_band_bottom_percent": {"Sn 5s": 30, "F 2p": 17, "the rest": 53}, "shares_of_the_highest_filled_state_percent": {"F 2p": 99, "the rest": 1}, "shares_of_the_lowest_empty_state_percent": {"Sn 5s": 27, "F 2p": 15, "the rest": 58}}, "structure": {"cell": {"a": 8.306, "b": 13.383, "c": 11.128}, "sites": [["Cs", "4c", 0, 0.0679, 0.25], ["Cs", "4c", 0, 0.6136, 0.25], ["Na", "8d", 0.2482, 0.358, 0.0733], ["Sn", "8d", 0.2492, 0.3604, 0.4261], ["F", "8d", 0.0193, 0.3787, 0.4625], ["F", "8d", 0.0199, 0.1562, 0.8899], ["F", "8d", 0.2038, 0.0028, 0.9825], ["F", "8d", 0.2159, 0.2191, 0.3803], ["F", "8d", 0.2145, 0.414, 0.2625], ["F", "8d", 0.2205, 0.1888, 0.0931]], "relaxed_in": "r²SCAN", "starting_structure": "a measured one from the Crystallography Open Database"}, "ground_state": {"method": "r²SCAN", "program": "our DFT code", "energy_above_hull_meV_per_atom": 0, "magnetic_order": "none"}, "notes_on_the_results": {"notes": ["The highest energy at which Cs 5p holds most of the states is −3.52 eV, and the next band begins 0.75 eV above that.", "The rest of the states lies in shells that aren't named, such as most elements' outer s, or in no orbital, as between the atoms. At the conduction-band bottom it is so large that the named shells are a poor description. Most metals' empty p shells aren't projected on, so their neighbours' counts and shares take in part of that weight."]}, "run_times": {"this_property": ["Our DFT code, r²SCAN single point with density of states (72 atoms, 3×3×3 k-mesh, 175-point k-mesh for the density of states): 3.0 min on 16 vCPUs (Intel Xeon)."]}}